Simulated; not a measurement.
{"formula": "BaEuZn2O2Se2", "space_group": "P3m1", "property": "Mössbauer parameters", "of": {"nucleus": "151Eu"}, "method": {"name": "r²SCAN", "program": "dft", "known_error": "In our tests its isomer shifts missed 26 measured ones by 1.3 mm/s on average, of a range of 14."}, "notes": ["The parameters are for atoms at rest. Velocities are for the γ ray of 21.54 keV. The coupling is eQVzz, for the ground level's tabulated quadrupole moment Q of +903 mb (Stone, IAEA, INDC(NDS)-0833, 2021).", "The isomer shift is against EuF₃, from the density at the nucleus by a straight line that is fitted to the measured shifts of 26 sites. It spreads the shifts of Eu(II) about half as widely again as they are measured. For Eu(III) it has held only in oxides and a fluoride. Beside Cl and Br, r²SCAN left that ion partly divalent, and its shift 4 mm/s too low. We haven't compared this nucleus's calculated couplings with measured ones.", "Spin–orbit coupling is left out, which can move the gradients at and beside Eu. In our tests it moved some heavy elements' by next to nothing, and Bi's in Bi₂Se₃ by over half.", "The gradients are those of the magnetic state, whose order, uneven filling of the orbitals or slight distortion can give a site a gradient or an asymmetry that the structure's symmetry forbids.", "In a metal, Eu that is really trivalent or of intermediate valence can come out too nearly divalent, with a shift that is several mm/s too low.", "The remaining notes are on the crystal's structure and ground state.", "r²SCAN can make the volume of a compound of divalent Eu 5% too small.", "r²SCAN can choose the wrong magnetic order in a metal."], "caution": "The crystal's structure or ground state is in some doubt; see the notes after the results.", "values": {"sites": {"Eu": {"isomer_shift_mm_per_s": -11.7, "quadrupole_coupling_mm_per_s": 24.39, "Vzz_1e21_V_per_m2": 19.4, "asymmetry": 0, "Vzz_axis": "along c"}}}, "structure": {"cell": {"a": 4.08, "c": 11.952}, "sites": [["Ba", "1a", 0, 0, 0], ["Eu", "1b", "1/3", "2/3", 0.5009], ["Zn", "1c", "2/3", "1/3", 0.2915], ["Zn", "1c", "2/3", "1/3", 0.7696], ["O", "1c", "2/3", "1/3", 0.4504], ["O", "1c", "2/3", "1/3", 0.9282], ["Se", "1a", 0, 0, 0.6948], ["Se", "1b", "1/3", "2/3", 0.2184]], "relaxed_in": "r²SCAN", "starting_structure": "a calculated one from the Open Quantum Materials Database"}, "ground_state": {"method": "r²SCAN", "program": "dft", "energy_above_hull_meV_per_atom": 39, "magnetic_order": "ferromagnetic", "kind_of_order_is_decided_in_this_method": false}, "notes_on_the_results": {"notes": ["No hyperfine field is given, since in our tests at Eu and Gd its contact part was 3 to 8 times the whole measured field.", "The remaining notes are on the crystal's structure and ground state.", "The magnetic order is undecided, since the lowest states are too close to rank with confidence.", "r²SCAN puts europium's filled 4f states too high, which often closes a gap, and then makes its magnetic order unreliable. In that functional the crystal's electrons nearly fill whole bands, so the real one may well be a semiconductor."]}, "run_times": {"this_property": ["r²SCAN single point with electric field gradients, 2 runs (8 atoms, spin-polarised): 5.7 min (1,458 k-points) and 7.7 min (2,800 k-points) on 16 vCPUs (Intel Xeon)."]}}